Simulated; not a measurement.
{"formula": "MgZnSi2As4", "space_group": "I-4", "property": "surface energy and band edges", "of": {"face": "(0 0 1)", "terminations": ["2 As, with ZnSi at 1.33 Å beneath it as cut", "MgSi, with 2 As at 1.40 Å beneath it as cut"]}, "method": {"name": "r²SCAN on a slab", "program": "dft"}, "notes": ["The cut breaks 6.1 Mg–As (2.57 Å) and 6.1 Si–As (2.36 Å) bonds per nm², for the two new faces together.", "The slab's two sides differ, so its energy and stress are their means, and any pair of numbers is in the order of the terminations.", "The slab is bare and stoichiometric. A learned potential (PET-OMat) chose its cut.", "The remaining notes are on the crystal's structure and ground state.", "The gap in r²SCAN is typically 20 to 30% too narrow, by our tests."], "caution": "Some of these results are doubtful; see the notes after them.", "structure": {"cell": {"a": 5.742, "c": 10.893}, "sites": [["Mg", "2a", 0, 0, 0], ["Zn", "2c", 0, 0.5, 0.25], ["Si", "2b", 0, 0, 0.5], ["Si", "2d", 0, 0.5, 0.75], ["As", "8g", 0.2253, 0.2425, 0.6282]], "relaxed_in": "r²SCAN", "starting_structure": "a calculated one from the Open Quantum Materials Database", "slab": {"atoms": 32, "thickness_A": 21.8, "surface_cell": {"a": 5.74, "b": 5.74, "gamma": 90.0}}}, "values": {"mean_surface_energy_J_per_m2": null, "ionisation_energy_eV": null, "electron_affinity_eV": null}, "ground_state": {"method": "r²SCAN", "program": "dft", "energy_above_hull_meV_per_atom": 14, "magnetic_order": "none"}, "notes_on_the_results": {"notes": ["As cut, the slab has an electric field inside, from a polar cut or from charge that passes between its sides, and it wasn't relaxed. Another termination of this face needn't have one. Such a field tilts a slab's levels, and makes its energy depend on its thickness. So its figures are unreliable, and none is given as a value."], "on_the_method": {"known_error": "None applies, since it gives no value."}}, "run_times": {"this_property": ["The learned potential PET-OMat, first guess at the structure, which DFT may not use (8 atoms): 8 s on 4 vCPUs (AMD EPYC).", "The learned potential PET-OMat, screening and relaxations of candidate slabs, 3 runs (at most 128 atoms): from 60 s (1 face) to 4.7 min (14 faces) on 16 vCPUs, summing to 7.0 min.", "r²SCAN single point, 26 runs: from 17 s (24 atoms, 12 k-points, cell with vacuum) to 3.7 min (64 atoms, 48 k-points, cell with vacuum) on 16 vCPUs (AMD EPYC), summing to 27 min.", "r²SCAN single point, 7 runs: from 11 s (8 atoms, 60 k-points) to 37 s (24 atoms, 9 k-points, cell with vacuum) on 4 vCPUs (AMD EPYC), summing to 2.3 min.", "r²SCAN relaxation in a fixed cell, 11 runs (cell with vacuum): from 24 s (24 atoms, 9 k-points, 6 steps) to 2.2 min (32 atoms, 42 k-points, 5 steps) on 16 vCPUs (AMD EPYC), summing to 12 min.", "r²SCAN single point with band energies, 4 runs (cell with vacuum): from 68 s (40 atoms, 9 k-points, bands at 20 k-points) to 5.3 min (64 atoms, 15 k-points, bands at 22 k-points) on 16 vCPUs (AMD EPYC), summing to 11 min.", "r²SCAN single point with band energies, 2 runs (8 atoms, bands at 1 k-point): 8 s (4×4×4 k-mesh) and 10 s (75 k-points) on 4 vCPUs (AMD EPYC).", "HSE06 single point with band energies (8 atoms, 75 k-points, bands at 4 k-points): 29 s on 16 vCPUs (AMD EPYC).", "HSE06 single point, 5 runs (cell with vacuum): from 2.9 min (24 atoms, 4 k-points) to 43 min (48 atoms, 6 k-points) on 16 vCPUs (AMD EPYC), summing to 2.1 h.", "Together these used 49 vCPU-hours.", "These runs were for 6 cuts of its faces together."]}}